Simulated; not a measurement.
{"formula": "Y5AlTe4", "space_group": "I4/m", "property": "band gap", "method": {"name": "HSE06, without phonons or spin–orbit coupling, but for the values that name the coupling", "program": "dft", "known_error": "In our tests HSE06 closed several narrow gaps, of up to 0.3 eV, and an optical one of 0.75 eV. A zero can also be false where the real crystal has a lower symmetry."}, "notes": ["The calculation keeps the crystal's symmetry, so it could miss a gap that needs orbitals or charges to order, or atoms to pair."], "values": {"band_gap_eV": 0.0, "band_gap_with_spin_orbit_eV": 0.0}, "structure": {"cell": {"a": 9.716, "c": 6.112}, "sites": [["Y", "2a", 0, 0, 0], ["Y", "8h", 0.2172, 0.4039, 0], ["Al", "2b", 0, 0, 0.5], ["Te", "8h", 0.0941, 0.696, 0]], "relaxed_in": "r²SCAN+rVV10", "starting_structure": "a calculated one from the Alexandria database"}, "ground_state": {"method": "r²SCAN+rVV10", "program": "dft", "energy_above_hull_meV_per_atom": 13, "band_gap_eV": 0.0, "band_gap_with_spin_orbit_eV": 0.0, "magnetic_order": "none"}, "notes_on_the_results": {"notes": ["When HSE06 is made self-consistent with spin–orbit coupling, there is still no gap."]}, "run_times": {"this_property": ["HSE06 single point with band energies (10 atoms, 81 k-points, bands at 7 k-points): 29 s on 16 vCPUs (AMD EPYC).", "r²SCAN+SOC single point with band energies (10 atoms, 96 k-points, with a search for the band edges over many further k-points): 14 s on 16 vCPUs (AMD EPYC).", "HSE06+SOC single point with band energies (10 atoms, 81 k-points, bands at 3 k-points): 2.2 min on 32 vCPUs (AMD EPYC).", "r²SCAN single point, 2 runs (10 atoms): 8 s (32 k-points) and 20 s (320 k-points) on 4 vCPUs (AMD EPYC).", "r²SCAN single point with band energies (10 atoms, 160 k-points, bands at 112 k-points): 10 s on 16 vCPUs (Intel Xeon).", "Together these used 86 vCPU-minutes."]}}